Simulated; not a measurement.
{"material": "amorphous SiO₂/largely crystalline HfO₂ with an oxide layer of 75% Ti and 25% Pm", "family": "dipole layers between amorphous silica and largely crystalline hafnia", "design": {"dopant": "Ti", "codopant": "Pm", "share": 25}, "added_cations_1e14_per_cm2": {"Pm": 1.81, "Ti": 5.44}, "method": "Learned potentials made this structure. NEP89 quenched the two films, and PET-MAD relaxed them, and then, with every mass set to 25 u, melted the middle of the stack at 5000 K, held it at 3200 K for 4.5 ps, cooled it to 1400 K in 9 ps and then to 100 K, and relaxed it. r²SCAN in our DFT code at 500 eV (PAW, Γ point, dipole correction) then relaxed it for up to 12 steps, towards 0.12 eV/Å. Atoms tagged 0 stayed where the potentials put them, and those tagged 2 moved as one body. The undoped stacks' and crystalline oxides' values were calculated beforehand in our DFT code, with the same PAW files. A threshold shift is the vacuum step of a blank, which is the same stack with a layer of HfO₂, less this stack's. The learned potential is poor for open 4f shells, so it melted La in place of Pm, and only the DFT relaxation tells the two apart. There Pm is trivalent, with its 4f electrons held in the core, so their levels are left out of the gap.", "check_against_measurements": "This method missed its check: for six elements, differences between mean shifts were 0.32 V off, where 0.25 was allowed and predicting no change gives 0.44. That supports a large change's direction, and not its size. The other quantities are unchecked. No measured shift was compared for Pm. Measured with Ti alone, in other stacks: about +0.25 V for 1 nm of its oxide (Maeng et al., Applied Physics Letters 96, 082905, 2010).", "limits": "There is no silicon channel, gate metal or fixed charge, and the layer was put at the interface by hand. The potentials have no explicit long-range electrostatics. PET-MAD's energies favour large dipoles more than r²SCAN's do, so it probably exaggerates differences between layers. The slab's free faces can set its gap. The melt's height is fixed by an assumed volume for each oxide, which the added thickness mostly repeats.", "note": "This is one small glass. Its step scatters from glass to glass by 0.6 to 1.2 V, depending on the layer, so only the mean of many is a prediction. A state's shares are as our DFT code divides it among the atoms, and another division would give other shares.", "caution": "Some of these results are doubtful; see the notes after them.", "zero_of_the_shifts": "The blank only adds HfO₂ to HfO₂, which should shift nothing, yet its vacuum step lies 0.26 ± 0.05 V from that of the stack with no layer, for an unknown cause. So the zero of these shifts is unsure by about that much, and those from the blank were mostly more negative than the measured ones. This layer's mean shift is negative from the blank and positive from the stack with no layer, so the calculation doesn't show which way it moves a threshold.", "threshold_shift_of_all_cells_V": {"mean": -0.133, "standard_error": 0.073, "cells": 127, "mean_from_the_stack_with_no_layer": 0.135}, "r2SCAN": {"vacuum_step_hafnia_less_silica_eV": -0.866, "slab_gap_eV": 3.423, "highest_filled_state_shares": {"O": 0.94, "Si": 0.01, "Hf": 0.04, "Ti": 0.01, "Pm": 0.01}, "lowest_empty_state_shares": {"O": 0.19, "Si": 0.0, "Hf": 0.03, "Ti": 0.77, "Pm": 0.01}, "threshold_shift_V": 0.092, "largest_force_left_eV_per_angstrom": 0.089, "dopants": {"Pm": {"effective_coordination_number": 5.48, "oxygen_bond_angstrom": 2.354, "share_of_its_oxygens_on_Si": 0.17, "share_of_its_oxygens_on_Hf": 0.58}, "Ti": {"effective_coordination_number": 4.39, "oxygen_bond_angstrom": 1.862, "share_of_its_oxygens_on_Si": 0.19, "share_of_its_oxygens_on_Hf": 0.57}}, "Si_O_Si_bridges": 45, "oxygens_on_one_Si": 7, "O_O_bonds": 0}, "structure_from_the_learned_potentials": {"cell_angstrom": [10.5, 10.5, 29.0], "elements": "O O O O O O Si O O O O Si O Si O O O O O O Si Si O O O Si O O Si Si O O Si O O O Si Si O O O Si O Si O Si O O O O O Si Si Si O O Si Si O Si O Si O Si O O O Si O O O Si O O O Hf O O O Hf Hf Hf O O O Hf Hf O O O O O O O O O O O Hf O O Hf O Hf O Hf O O Hf Hf O O Hf O O Hf Hf Hf O O O O O Hf Hf Hf O O O O O O Hf O O O Hf Hf O O Hf Hf O O O O O Ti Ti Ti O Ti O O O O O O Pm O Ti O Pm O Ti O O", "tags": "10001101011011010100010001101011110100110100101110011000110110110010001012112222121121221212222111111221211221212112211222212111121221121112221211111111111111111111111", "positions_angstrom": [[0.206, 4.867, 13.126], [0.661, 9.747, 8.179], [6.392, 0.08, 5.915], [7.056, 6.276, 7.804], [8.922, 1.242, 11.774], [6.568, 4.443, 9.672], [3.548, 4.322, 8.426], [0.548, 0.883, 13.116], [1.014, 5.761, 5.556], [2.209, 8.805, 10.325], [5.602, 10.228, 14.085], [2.032, 4.522, 5.855], [3.73, 7.123, 11.606], [6.385, 9.7, 9.919], [0.21, 8.219, 6.061], [8.607, 2.169, 9.478], [8.786, 9.761, 6.904], [3.633, 5.394, 9.626], [6.623, 9.384, 8.329], [3.448, 2.837, 9.074], [7.683, 5.137, 8.735], [3.618, 8.702, 11.177], [4.848, 4.446, 7.457], [6.923, 8.059, 5.979], [3.56, 4.6, 5.204], [10.199, 6.28, 9.569], [5.066, 4.78, 11.815], [0.083, 6.417, 7.968], [1.616, 10.071, 9.476], [8.781, 2.547, 7.929], [7.499, 9.001, 10.871], [2.587, 4.665, 12.001], [4.21, 0.272, 13.513], [3.544, 9.71, 12.446], [0.452, 0.403, 5.801], [0.543, 2.964, 11.374], [10.4, 6.648, 6.358], [6.131, 1.59, 6.482], [0.798, 5.541, 10.498], [8.443, 7.404, 12.766], [1.228, 3.154, 5.406], [0.976, 4.493, 11.765], [7.602, 1.926, 7.041], [0.953, 1.858, 6.368], [9.569, 7.613, 10.304], [5.069, 4.354, 5.85], [8.912, 5.345, 9.775], [4.93, 9.116, 10.311], [7.053, 3.11, 11.617], [2.431, 1.623, 6.977], [10.278, 2.245, 7.422], [0.089, 1.419, 11.659], [7.727, 1.856, 10.798], [3.51, 1.493, 8.169], [5.62, 2.829, 5.53], [5.017, 1.381, 7.635], [8.159, 7.565, 11.18], [6.695, 4.824, 11.316], [8.871, 6.285, 5.871], [3.707, 5.548, 11.232], [0.746, 0.533, 10.458], [7.275, 6.494, 6.213], [6.998, 6.453, 10.923], [7.807, 6.346, 13.849], [2.263, 4.556, 7.467], [8.531, 4.134, 7.797], [6.587, 0.771, 10.362], [10.399, 9.663, 6.734], [6.222, 5.468, 5.458], [3.064, 0.186, 8.978], [3.11, 0.522, 14.743], [7.186, 9.444, 6.794], [6.734, 9.108, 16.667], [4.106, 10.208, 23.784], [4.233, 8.664, 15.928], [9.463, 7.798, 19.542], [9.343, 2.561, 21.783], [7.602, 7.767, 23.739], [7.608, 10.21, 23.787], [5.854, 3.808, 23.367], [5.834, 2.338, 19.502], [7.605, 1.15, 22.262], [7.62, 6.448, 20.126], [7.576, 1.619, 20.261], [4.104, 2.515, 23.734], [9.36, 2.278, 19.642], [4.109, 6.395, 22.261], [9.356, 0.031, 21.973], [1.344, 7.709, 15.435], [4.103, 4.958, 23.792], [0.659, 1.251, 20.105], [2.349, 2.554, 21.781], [0.609, 4.954, 23.796], [9.35, 7.808, 21.781], [5.858, 0.032, 21.969], [9.29, 0.663, 18.457], [7.729, 1.056, 16.482], [9.086, 8.761, 15.0], [2.25, 2.524, 19.546], [5.728, 4.328, 19.111], [6.17, 0.451, 18.574], [5.858, 9.06, 23.359], [5.851, 2.558, 21.778], [7.403, 5.247, 18.418], [7.604, 4.959, 23.796], [0.89, 5.285, 18.373], [9.782, 8.712, 17.673], [0.599, 2.512, 23.737], [9.352, 3.809, 23.371], [9.958, 7.45, 16.052], [5.857, 5.279, 21.977], [4.292, 9.112, 19.282], [7.605, 6.398, 22.266], [4.138, 6.741, 20.182], [6.204, 6.905, 17.93], [2.359, 9.057, 23.359], [0.609, 6.392, 22.264], [5.817, 7.895, 19.696], [5.028, 2.412, 17.534], [2.365, 7.804, 21.774], [7.598, 2.516, 23.739], [4.112, 7.765, 23.732], [9.357, 5.282, 21.984], [2.555, 8.063, 19.638], [4.105, 1.146, 22.259], [4.523, 4.305, 17.05], [2.237, 6.767, 18.119], [0.4, 3.658, 19.406], [8.208, 3.355, 18.313], [0.614, 7.763, 23.731], [2.193, 1.26, 18.041], [2.357, 5.276, 21.974], [9.356, 9.061, 23.364], [2.73, 4.106, 18.288], [0.587, 6.466, 20.088], [0.607, 10.204, 23.79], [5.366, 3.353, 13.561], [0.648, 10.375, 18.133], [4.049, 1.659, 20.104], [2.354, 0.028, 21.97], [0.604, 1.144, 22.264], [2.355, 3.808, 23.367], [0.694, 9.031, 19.752], [5.858, 7.807, 21.774], [9.353, 6.21, 18.084], [4.339, 3.82, 15.119], [8.973, 5.961, 14.922], [0.031, 4.333, 14.924], [7.587, 2.875, 16.203], [1.339, 1.168, 14.766], [6.615, 4.55, 16.604], [7.623, 10.196, 17.913], [1.256, 2.977, 14.937], [6.804, 2.499, 14.565], [2.307, 9.142, 17.65], [7.187, 5.054, 13.016], [7.688, 8.926, 19.41], [9.177, 3.287, 15.544], [7.808, 10.431, 14.378], [0.603, 5.328, 16.356], [2.759, 7.651, 16.495], [4.17, 6.286, 16.411], [4.214, 0.191, 17.203], [6.57, 7.026, 14.678], [5.7, 7.56, 16.177], [0.5, 0.381, 16.093], [4.452, 1.767, 12.883]]}, "structure_after_r2SCAN": {"cell_angstrom": [10.5, 10.5, 29.0], "elements": "O O O O O O Si O O O O Si O Si O O O O O O Si Si O O O Si O O Si Si O O Si O O O Si Si O O O Si O Si O Si O O O O O Si Si Si O O Si Si O Si O Si O Si O O O Si O O O Si O O O Hf O O O Hf Hf Hf O O O Hf Hf O O O O O O O O O O O Hf O O Hf O Hf O Hf O O Hf Hf O O Hf O O Hf Hf Hf O O O O O Hf Hf Hf O O O O O O Hf O O O Hf Hf O O Hf Hf O O O O O Ti Ti Ti O Ti O O O O O O Pm O Ti O Pm O Ti O O", "tags": "10001101011011010100010001101011110100110100101110011000110110110010001012112222121121221212222111111221211221212112211222212111121221121112221211111111111111111111111", "positions_angstrom": [[0.258, 4.864, 12.984], [0.661, 9.747, 8.179], [6.392, 0.08, 5.915], [7.056, 6.276, 7.804], [8.934, 1.234, 11.765], [6.572, 4.44, 9.65], [3.548, 4.322, 8.426], [0.664, 0.93, 13.012], [1.014, 5.761, 5.556], [2.215, 8.766, 10.273], [5.819, 10.183, 13.689], [2.032, 4.522, 5.855], [3.71, 7.09, 11.6], [6.377, 9.689, 9.912], [0.21, 8.219, 6.061], [8.615, 2.148, 9.471], [8.786, 9.761, 6.904], [3.684, 5.413, 9.596], [6.623, 9.384, 8.329], [3.448, 2.837, 9.074], [7.683, 5.137, 8.735], [3.611, 8.654, 11.139], [4.848, 4.446, 7.457], [6.923, 8.059, 5.979], [3.56, 4.6, 5.204], [10.204, 6.274, 9.535], [5.142, 4.836, 11.8], [0.083, 6.417, 7.968], [1.625, 10.049, 9.457], [8.781, 2.547, 7.929], [7.532, 9.04, 10.846], [2.641, 4.567, 11.886], [4.35, 0.198, 13.349], [3.52, 9.64, 12.413], [0.452, 0.403, 5.801], [0.526, 2.964, 11.228], [10.4, 6.648, 6.358], [6.131, 1.59, 6.482], [0.839, 5.56, 10.429], [8.721, 7.318, 12.516], [1.228, 3.154, 5.406], [1.023, 4.464, 11.641], [7.602, 1.926, 7.041], [0.953, 1.858, 6.368], [9.554, 7.664, 10.082], [5.069, 4.354, 5.85], [8.92, 5.327, 9.789], [4.936, 9.072, 10.29], [6.992, 3.065, 11.545], [2.431, 1.623, 6.977], [10.278, 2.245, 7.422], [0.11, 1.424, 11.588], [7.72, 1.826, 10.774], [3.51, 1.493, 8.169], [5.62, 2.829, 5.53], [5.017, 1.381, 7.635], [8.201, 7.589, 11.027], [6.761, 4.883, 11.258], [8.871, 6.285, 5.871], [3.75, 5.532, 11.205], [0.73, 0.505, 10.408], [7.275, 6.494, 6.213], [6.982, 6.522, 10.816], [8.04, 6.334, 13.619], [2.263, 4.556, 7.467], [8.531, 4.134, 7.797], [6.569, 0.76, 10.335], [10.399, 9.663, 6.734], [6.222, 5.468, 5.458], [3.064, 0.186, 8.978], [3.397, 0.511, 14.677], [7.186, 9.444, 6.794], [7.269, 9.059, 16.195], [4.481, 10.176, 23.387], [4.636, 8.755, 15.75], [9.783, 7.736, 19.171], [9.718, 2.529, 21.385], [7.978, 7.736, 23.341], [7.984, 10.178, 23.39], [6.229, 3.777, 22.969], [6.28, 2.357, 19.065], [7.98, 1.118, 21.864], [7.928, 6.446, 19.758], [7.938, 1.5, 19.877], [4.479, 2.483, 23.336], [9.689, 2.246, 19.254], [4.484, 6.363, 21.864], [9.731, -0.001, 21.576], [1.763, 7.776, 15.012], [4.478, 4.926, 23.395], [1.016, 1.225, 19.714], [2.724, 2.523, 21.384], [0.984, 4.923, 23.399], [9.726, 7.777, 21.384], [6.233, 0.0, 21.572], [9.63, 0.64, 18.079], [8.076, 1.034, 16.116], [9.527, 8.913, 14.469], [2.602, 2.524, 19.166], [5.988, 4.346, 18.729], [6.487, 0.38, 18.155], [6.233, 9.028, 22.962], [6.226, 2.526, 21.381], [7.707, 5.257, 18.039], [7.979, 4.928, 23.399], [1.199, 5.289, 17.996], [10.155, 8.633, 17.297], [0.974, 2.481, 23.34], [9.728, 3.778, 22.974], [10.324, 7.623, 15.54], [6.232, 5.247, 21.58], [4.605, 9.139, 18.952], [7.981, 6.366, 21.869], [4.504, 6.741, 19.78], [6.548, 6.958, 17.58], [2.734, 9.025, 22.962], [0.984, 6.36, 21.867], [6.157, 7.944, 19.333], [5.648, 2.436, 17.005], [2.74, 7.772, 21.377], [7.973, 2.485, 23.342], [4.488, 7.734, 23.335], [9.732, 5.251, 21.587], [2.885, 8.01, 19.261], [4.48, 1.114, 21.862], [4.818, 4.361, 16.725], [2.592, 6.741, 17.711], [0.722, 3.607, 18.941], [8.34, 3.291, 18.078], [0.989, 7.731, 23.334], [2.529, 1.266, 17.656], [2.732, 5.245, 21.577], [9.732, 9.03, 22.967], [3.089, 4.085, 17.924], [1.005, 6.446, 19.713], [0.982, 10.172, 23.393], [5.424, 3.206, 13.277], [0.995, 10.346, 17.85], [4.445, 1.687, 19.613], [2.729, -0.003, 21.573], [0.98, 1.113, 21.866], [2.73, 3.777, 22.97], [1.015, 8.988, 19.417], [6.233, 7.776, 21.377], [9.674, 6.085, 17.865], [4.488, 3.773, 14.86], [9.156, 6.071, 14.763], [0.163, 4.3, 14.757], [7.593, 2.819, 15.899], [1.591, 1.164, 14.599], [6.888, 4.651, 16.238], [7.985, 10.18, 17.518], [1.398, 2.951, 14.822], [6.904, 2.369, 14.26], [2.637, 9.137, 17.336], [7.458, 5.023, 12.809], [8.052, 8.91, 19.024], [9.229, 3.384, 15.347], [7.978, 10.45, 14.119], [0.887, 5.406, 16.009], [3.116, 7.681, 16.135], [4.523, 6.314, 16.017], [4.467, 0.217, 17.011], [6.752, 7.082, 14.264], [6.05, 7.593, 15.846], [0.75, 0.301, 15.839], [4.436, 1.675, 12.636]]}, "notes_on_the_results": {"known_limit": "Where our DFT code holds a lanthanide's 4f shell in the core, it uses pslibrary's PAW files with an added f projector. That projector was set by agreement with VASP, so a repeat in VASP isn't wholly independent. "}, "run_times": ["melt and quench of 2 cells with the learned potential PET-MAD, 64 runs (167 atoms): 2,032 to 8,424 s each on 4 vCPUs (AMD EPYC, Intel Xeon).", "r²SCAN relaxation in our DFT code, 128 runs (167 atoms): 123 to 1,285 s each on 16 vCPUs (AMD EPYC, Intel Xeon).", "HSE06 single point in our DFT code, 4 runs (167 atoms): 502 to 1,219 s each on 16 vCPUs (AMD EPYC, Intel Xeon)."]}